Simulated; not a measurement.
{"formula": "FeCoAl", "space_group": "P3m1", "property": "relaxed structure and formation energy", "method": {"name": "r²SCAN", "program": "dft", "known_error": "On magnetic metals in our tests, it missed measured formation enthalpies by 0.08 eV per atom and volumes by 2% on average. Its competing phases and elements may have used one too. Put on one zero, their energies agreed within 0.13 meV per atom in nine of ten, but about one magnetic run in fifty ended in another state."}, "notes": ["A learned potential took the relaxation's first steps, and DFT finished it. No distortion of lower symmetry was looked for, except any that an order of spins or orbitals brings, so the crystal may be unstable against one.", "The hull is built from a list of measured and predicted phases of these elements, in the same method. Most of those were relaxed by a learned potential and then loosely by DFT, which in a few left the potential's cell as it was.", "In our tests the cohesive energies of 22 transition metals missed by 0.4 eV per atom on average, and a compound carries its elements' errors in proportion.", "The states at the Fermi level are averaged over about 0.1 eV.", "A label such as Fe1 counts that element's sites, in the structure's order.", "The formation energy is relative to ferromagnetic bcc Fe, ferromagnetic fcc Co (lower in r²SCAN than its usual form) and fcc Al.", "Our list of phases has no other structure of this formula, so none was compared.", "r²SCAN puts the magnetic metals Cr, Fe and Co too low in energy beside many of their compounds, so one that has been made can seem unstable, most of all where that element is among its competing phases. In our tests, the formation energies of CoSb, Co₂P, Zr₂Co, HfCo₂, FeGe, FeSi and Cr₃Si lay about 0.1 to 0.2 eV per atom above measured ones, but those of Pt's alloys with Cr or Fe (CrPt₃, FePt, FePt₃ and Fe₃Pt) lay about as far below.", "r²SCAN can give a metal moments that are too large, or that the real one lacks, and can choose the wrong order."], "structure": {"cell": {"a": 4.013, "c": 5.002}, "sites": [["Fe", "1a", 0, 0, 0], ["Fe", "1b", "1/3", "2/3", 0.1736], ["Co", "1a", 0, 0, 0.4982], ["Co", "1c", "2/3", "1/3", 0.846], ["Al", "1b", "1/3", "2/3", 0.6793], ["Al", "1c", "2/3", "1/3", 0.3414]], "relaxed_in": "r²SCAN", "before_relaxation": {"source": "a calculated one from the Alexandria database", "space_group": "P3m1", "cell": {"a": 4.013, "c": 4.956}, "sites": [["Fe", "1a", 0, 0, 0], ["Fe", "1b", "1/3", "2/3", 0.1586], ["Co", "1a", 0, 0, 0.498], ["Co", "1c", "2/3", "1/3", 0.8325], ["Al", "1b", "1/3", "2/3", 0.666], ["Al", "1c", "2/3", "1/3", 0.3271]]}}, "values": {"formation_energy_eV_per_atom": -0.292, "energy_above_hull_meV_per_atom": 81, "cohesive_energy_eV_per_atom": 4.62, "band_gap_eV": 0.0, "states_at_fermi_level_per_eV_per_atom": 0.58, "unenhanced_sommerfeld_coefficient_mJ_per_K2_per_mol_of_atoms": 1.36, "density_g_per_cm3": 6.75, "volume_Å3_per_atom": 11.63, "magnetic_order": "ferromagnetic", "kind_of_order_is_decided_in_this_method": true, "net_moment_μB_per_formula_unit": 3.31, "dimensions_of_bonding": 3, "is_polar": true, "nearest_neighbours_Å": {"Fe–Co": 2.44, "Co–Al": 2.45, "Fe–Al": 2.46}, "neighbours": {"Fe1": "5 Co (3 at 2.44, 1 at 2.49 and 1 at 2.51 Å), 3 Fe at 2.47 Å and 6 Al (3 at 2.82 and 3 at 2.88 Å)", "Fe2": "5 Al (3 at 2.46, 1 at 2.47 and 1 at 2.53 Å), 3 Fe at 2.47 Å and 6 Co (3 at 2.83 and 3 at 2.84 Å)", "Co1": "6 Al (3 at 2.45 and 3 at 2.49 Å), 5 Fe (1 at 2.49, 1 at 2.51 and 3 at 2.83 Å) and 3 Co at 2.90 Å", "Co2": "6 Fe (3 at 2.44 and 3 at 2.84 Å), 5 Al (3 at 2.46, 1 at 2.48 and 1 at 2.52 Å) and 3 Co at 2.90 Å", "Al1": "6 Co (3 at 2.46 and 3 at 2.49 Å), 5 Fe (1 at 2.47, 1 at 2.53 and 3 at 2.82 Å) and 3 Al at 2.87 Å", "Al2": "5 Co (3 at 2.45, 1 at 2.48 and 1 at 2.52 Å), 6 Fe (3 at 2.46 and 3 at 2.88 Å) and 3 Al at 2.87 Å"}, "lowest_mixture_of_other_formulas": [{"formula": "CoAl", "space_group": "Pm-3m", "share_of_atoms": 0.333, "formation_energy_eV_per_atom": -0.537, "structure_is_from": "the Materials Project"}, {"formula": "Fe3Al", "space_group": "R-3m", "share_of_atoms": 0.333, "formation_energy_eV_per_atom": -0.188, "structure_is_from": "our own calculations"}, {"formula": "Co2FeAl", "space_group": "Fm-3m", "share_of_atoms": 0.333, "formation_energy_eV_per_atom": -0.393, "structure_is_from": "the Materials Project"}], "energy_above_that_mixture_meV_per_atom": 81}, "notes_on_the_results": {"notes": ["The relaxed crystal is itself among the listed phases, one from Alexandria."]}, "run_times": {"relaxation_and_ground_state": ["The learned potential PET-OMat, first guess at the structure, which DFT may not use (6 atoms): 8 s on 4 vCPUs (Intel Xeon).", "r²SCAN single point, 13 runs: from 4 s (6 atoms, 525 k-points, light settings) to 44 s (12 atoms, 576 k-points, spin-polarised) on 4 vCPUs, summing to 3.9 min.", "r²SCAN single point, 4 runs (12 atoms, 288 k-points, spin-polarised, light settings): 8 to 48 s each on 16 vCPUs, summing to 75 s.", "r²SCAN relaxation, 3 runs (spin-polarised, 6 steps): from 20 s (12 atoms, 243 k-points) to 91 s (6 atoms, 800 k-points) on 4 vCPUs (AMD EPYC), summing to 2.2 min.", "r²SCAN relaxation (12 atoms, 280 k-points, spin-polarised, 10 steps): 59 s on 16 vCPUs (Intel Xeon).", "r²SCAN single point, 16 runs (spin-polarised, light settings): from 16 s (6 atoms, 525 k-points) to 3.4 min (12 atoms, 288 k-points) on 4 vCPUs, summing to 29 min.", "r²SCAN single point, 10 runs (12 atoms, 288 k-points, spin-polarised, light settings): 60 s to 3.8 min each on 16 vCPUs, summing to 18 min.", "r²SCAN single point (12 atoms, 288 k-points, spin-polarised, light settings): 53 s on one H100 GPU.", "r²SCAN single point, with its SCF unconverged, 5 runs (12 atoms, 288 k-points, spin-polarised, light settings): 4.1 to 17 min each on 4 vCPUs, summing to 47 min.", "r²SCAN single point with band energies (6 atoms, 1,152 k-points, bands at 359 k-points, spin-polarised): 44 s on 4 vCPUs (AMD EPYC 9R14).", "Together these used 11 vCPU-hours and 53 s of an H100."]}}